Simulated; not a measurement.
{"material": "Pd₃B on 3C-SiC(110)", "family": "contacts to silicon carbide", "design": {"semiconductor": "3C-SiC", "face": "(110)", "contact": "Pd3B"}, "name": "Pd₃B on 3C-SiC(110)", "semiconductor": "3C-SiC", "semiconductor_face": "(110)", "contact": "Pd3B", "contact_structure": "relaxed from COD 1511295", "contact_space_group": "Pnma", "spin": "none, so any magnetic order is left out", "terminating_element": null, "segregated_element": null, "method": "Periodic cells of alternating semiconductor and contact, each with two interfaces and its own orientation of the contact, which takes the strain. The learned potential PET-MAD chose each cell's endings and arrangement. Our DFT code then relaxed all but the semiconductor's middle in r²SCAN (PAW, 480 eV). A barrier joins r²SCAN's Fermi level to the bulk's HSE06 band edges through the electrostatic potential in that middle, with spin–orbit coupling in the valence edge. It and the interface energy are means of the cell's two interfaces. The interface energy is against the bulk semiconductor and the strained contact, whose strain energy is the learned potential's, at the chemical potentials given, which are in the middle of any range that is left free, and against the pure element for any added atoms. That with no reservoir has each cell at the potentials that favour it least, of those that the two crystals allow. A relaxation has settled once its forces are under 0.12 eV/Å and the next step promises under 0.03 eV, or once they are under 0.35 eV/Å and two steps have gained under 0.03 eV.", "check_against_measurements": {"summary": "This method failed its comparison with measurements on such contacts. Against 8 published barriers of cleanly laid or reacted contacts on bare 6H-SiC, it was 0.39 eV off (root mean square), and 0.18 eV too high on average. Seven more, on oxygen-covered 3C-SiC, were 0.71 eV too low. Over all 15, the difference between two contacts was 0.51 eV off, which is worse than the 0.41 eV of predicting none, and had the right sign in only 12 of 23 pairs that differ by 0.2 eV or more. Most compounds, and interface energies, are unchecked. The calculated gaps are 0.11 to 0.14 eV under the measured ones in Hara's thesis (Kyoto University). So these values are this method's, and aren't known to be a real contact's.", "properties": {}}, "notes": ["every interface is clean and at 0 K; the search lets the outer 3 to 4 Å of each crystal mix, which for a reactive metal can take up most or all of the contact, as that may be only 11 Å thick", "the search is short and can miss the lowest arrangement, and the barriers have no image lowering or band bending", "the k-mesh is shifted to leave out the zone's centre, so states at a band's very edge aren't sampled; a negative barrier means that the Fermi level lies in the band, and its size is rough", "VASP supplied the band edges' small steps from the k-mesh to the true extrema, and the spin–orbit shift"], "caution": "Some of these results are doubtful; see the notes after them.", "electron_barrier_eV": 0.45, "hole_barrier_eV": 1.77, "hse06_band_gap_eV": 2.22, "interface_energy_J_per_m2": 0.78, "interface_energy_with_no_reservoir_J_per_m2": 1.5, "values_are": "means over the cells", "cells_without_a_result": 0, "barrier_standard_error_eV": 0.27, "barrier_standard_error_is": "from the 0.27 eV by which such a contact's cells usually scatter", "chemical_potentials_against_the_elements_eV": {"Si": -0.36, "C": -0.36, "Pd": -0.18, "B": -0.55}, "cells": [{"contact_face": "(001)", "contact_strains_percent": [-1.2, -2.8], "area_angstrom2": 40.2, "formula": "C36B10Pd36Si43", "electron_barrier_eV": 0.45, "hole_barrier_eV": 1.77, "interface_energy_J_per_m2": 0.78, "rough_electron_barriers_at_the_semiconductors_upper_and_lower_faces_from_the_field_in_its_middle_eV": [0.53, 0.37], "k_mesh": [6, 4, 1], "largest_force_eV_per_angstrom": 0.069, "relaxation_settled": true, "thickest_mixed_layer_angstrom": 2.4, "contact_atoms": 46, "contact_atoms_over_3.6_angstrom_from_the_semiconductors": 26, "structure_from_the_learned_potential": {"lattice_angstrom": [[3.079, 4.354, 0.0], [-6.157, 4.354, 0.0], [-1.188, -0.003, 36.329]], "species": ["Pd", "Pd", "Pd", "B", "Si", "B", "Pd", "Pd", "Pd", "Pd", "Pd", "Pd", "Si", "Si", "Si", "Si", "Si", "Si", "C", "C", "C", "C", "C", "Si", "C", "Si", "Si", "Si", "C", "Si", "C", "Si", "C", "Si", "C", "Si", "C", "Si", "C", "Si", "C", "Si", "C", "Si", "C", "Si", "C", "Si", "C", "Si", "C", "Si", "C", "Si", "C", "Si", "C", "Si", "C", "Si", "C", "Si", "C", "Si", "C", "Si", "C", "Si", "C", "Si", "C", "Si", "C", "Si", "C", "Si", "Si", "Si", "C", "C", "C", "C", "C", "C", "Si", "Si", "Si", "Si", "Si", "Si", "Pd", "Pd", "Pd", "Pd", "Pd", "Pd", "B", "B", "Pd", "Pd", "Pd", "Pd", "Pd", "Pd", "B", "B", "Pd", "Pd", "Pd", "Pd", "Pd", "Pd", "B", "B", "Pd", "Pd", "Pd", "Pd", "Pd", "Pd", "B", "B", "Pd", "Pd", "Pd"], "cartesian_positions_angstrom": [[2.003, 4.429, -14.24], [-3.092, 5.867, -14.018], [-0.347, 5.517, -13.678], [-1.54, 1.964, -13.252], [-5.196, 5.258, -13.086], [-1.635, 6.964, -12.968], [0.036, 3.096, -12.364], [-2.952, 3.51, -12.269], [-3.27, 7.74, -11.948], [-1.495, 5.784, -10.847], [-1.634, 1.389, -10.858], [-4.606, 5.598, -10.74], [-0.035, 4.037, -10.201], [-2.962, 4.155, -10.044], [2.977, 4.303, -9.861], [-1.546, 6.531, -8.517], [-1.521, 2.144, -8.499], [-4.628, 6.5, -8.478], [-0.001, 3.258, -8.478], [-3.062, 3.244, -8.437], [-3.095, 7.6, -8.375], [-1.539, 5.441, -6.966], [1.54, 5.433, -6.94], [-0.001, 4.354, -6.949], [-4.621, 5.429, -6.927], [-3.076, 4.354, -6.922], [-0.002, -0.001, -6.88], [-1.536, 6.526, -5.392], [-3.078, 3.266, -5.392], [-4.62, 6.53, -5.382], [-3.078, 7.61, -5.371], [-1.541, 2.178, -5.389], [-0.002, 3.268, -5.404], [-3.079, 4.354, -3.848], [-1.539, 5.442, -3.848], [-6.157, 4.354, -3.848], [-4.618, 5.442, -3.848], [0.0, 4.354, -3.848], [-1.539, 1.088, -3.848], [-1.539, 6.531, -2.309], [-3.079, 3.265, -2.309], [-4.618, 6.531, -2.309], [-3.079, 7.619, -2.309], [-1.539, 2.177, -2.309], [0.0, 3.265, -2.309], [-3.079, 4.354, -0.77], [-1.539, 5.442, -0.77], [-6.157, 4.354, -0.77], [-4.618, 5.442, -0.77], [0.0, 4.354, -0.77], [-1.539, 1.088, -0.77], [-1.539, 6.531, 0.77], [-3.079, 3.265, 0.77], [-4.618, 6.531, 0.77], [-3.079, 7.619, 0.77], [-1.539, 2.177, 0.77], [0.0, 3.265, 0.77], [-3.079, 4.354, 2.309], [-1.539, 5.442, 2.309], [-6.157, 4.354, 2.309], [-4.618, 5.442, 2.309], [0.0, 4.354, 2.309], [-1.539, 1.088, 2.309], [-1.539, 6.531, 3.848], [-3.079, 3.265, 3.848], [-4.618, 6.531, 3.848], [-3.079, 7.619, 3.848], [-1.539, 2.177, 3.848], [0.0, 3.265, 3.848], [-3.077, 4.354, 5.39], [-1.538, 5.442, 5.386], [-6.156, 4.356, 5.39], [-4.614, 5.443, 5.392], [-0.002, 4.35, 5.382], [-1.544, 1.084, 5.386], [-1.539, 6.538, 6.91], [-1.548, 2.165, 6.919], [1.548, 2.182, 6.92], [-0.007, 3.237, 6.924], [-3.071, 7.622, 6.95], [-3.079, 3.263, 6.954], [-1.535, 5.422, 8.404], [1.524, 5.392, 8.412], [-4.606, 5.455, 8.448], [-0.013, 4.313, 8.451], [-3.079, 4.35, 8.507], [-6.142, 4.346, 8.513], [-1.483, 6.326, 10.006], [-1.595, 1.842, 10.072], [-4.619, 6.4, 10.061], [-0.156, 3.477, 10.666], [-3.055, 3.563, 10.788], [-2.962, 7.906, 10.798], [1.275, 5.138, 12.088], [-1.542, 5.662, 12.166], [-4.371, 5.916, 12.275], [-2.866, 2.204, 13.032], [-3.108, 7.368, 13.274], [-1.237, 3.321, 13.627], [-4.157, 3.569, 13.721], [-0.145, 0.694, 14.083], [-2.619, 5.728, 14.702], [1.326, 2.958, 14.619], [0.233, 5.514, 14.837], [-4.576, 5.281, 15.343], [-0.893, 3.975, 15.728], [-2.556, 8.028, 16.349], [-0.605, 1.984, 16.431], [-2.86, 3.503, 16.354], [-1.315, 5.652, 17.208], [0.941, 4.122, 17.171], [-4.102, 5.846, 17.341], [-2.398, 1.82, 17.685], [-3.06, 7.42, 18.335], [-1.34, 3.327, 18.794], [-0.185, 0.765, 18.942], [-4.166, 3.496, 18.946], [-2.576, 5.638, 19.874], [1.412, 2.919, 19.662], [0.208, 5.499, 19.699], [-4.62, 5.191, 20.236], [-1.154, 4.21, 20.799], [-2.702, 8.072, 21.431], [-0.629, 2.175, 21.291], [-3.009, 3.358, 21.517]]}, "structure_relaxed_in_r2scan": {"lattice_angstrom": [[3.079, 4.354, 0.0], [-6.157, 4.354, 0.0], [-1.181, -0.027, 36.346]], "species": ["Pd", "Pd", "Pd", "B", "Si", "B", "Pd", "Pd", "Pd", "Pd", "Pd", "Pd", "Si", "Si", "Si", "Si", "Si", "Si", "C", "C", "C", "C", "C", "Si", "C", "Si", "Si", "Si", "C", "Si", "C", "Si", "C", "Si", "C", "Si", "C", "Si", "C", "Si", "C", "Si", "C", "Si", "C", "Si", "C", "Si", "C", "Si", "C", "Si", "C", "Si", "C", "Si", "C", "Si", "C", "Si", "C", "Si", "C", "Si", "C", "Si", "C", "Si", "C", "Si", "C", "Si", "C", "Si", "C", "Si", "Si", "Si", "C", "C", "C", "C", "C", "C", "Si", "Si", "Si", "Si", "Si", "Si", "Pd", "Pd", "Pd", "Pd", "Pd", "Pd", "B", "B", "Pd", "Pd", "Pd", "Pd", "Pd", "Pd", "B", "B", "Pd", "Pd", "Pd", "Pd", "Pd", "Pd", "B", "B", "Pd", "Pd", "Pd", "Pd", "Pd", "Pd", "B", "B", "Pd", "Pd", "Pd"], "cartesian_positions_angstrom": [[2.014, 4.424, -14.266], [-3.112, 5.867, -14.039], [-0.315, 5.584, -13.772], [-1.515, 2.007, -13.3], [-5.199, 5.233, -13.09], [-1.64, 6.986, -13.036], [0.027, 3.119, -12.376], [-2.981, 3.504, -12.24], [-3.274, 7.702, -11.975], [-1.493, 5.773, -10.819], [-1.606, 1.393, -10.826], [-4.634, 5.584, -10.734], [-0.004, 4.034, -10.194], [-2.972, 4.165, -10.026], [2.96, 4.255, -9.881], [-1.542, 6.528, -8.521], [-1.523, 2.154, -8.502], [-4.631, 6.494, -8.483], [0.003, 3.258, -8.471], [-3.063, 3.248, -8.424], [-3.098, 7.593, -8.37], [-1.538, 5.444, -6.956], [1.542, 5.437, -6.935], [0.001, 4.358, -6.947], [-4.623, 5.429, -6.919], [-3.076, 4.357, -6.913], [-0.003, -0.003, -6.878], [-1.537, 6.53, -5.397], [-3.077, 3.265, -5.383], [-4.621, 6.532, -5.388], [-3.079, 7.61, -5.366], [-1.539, 2.179, -5.396], [-0.001, 3.269, -5.398], [-3.079, 4.354, -3.848], [-1.539, 5.442, -3.848], [-6.157, 4.354, -3.848], [-4.618, 5.442, -3.848], [0.0, 4.354, -3.848], [-1.539, 1.088, -3.848], [-1.539, 6.531, -2.309], [-3.079, 3.265, -2.309], [-4.618, 6.531, -2.309], [-3.079, 7.619, -2.309], [-1.539, 2.177, -2.309], [0.0, 3.265, -2.309], [-3.079, 4.354, -0.77], [-1.539, 5.442, -0.77], [-6.157, 4.354, -0.77], [-4.618, 5.442, -0.77], [0.0, 4.354, -0.77], [-1.539, 1.088, -0.77], [-1.539, 6.531, 0.77], [-3.079, 3.265, 0.77], [-4.618, 6.531, 0.77], [-3.079, 7.619, 0.77], [-1.539, 2.177, 0.77], [0.0, 3.265, 0.77], [-3.079, 4.354, 2.309], [-1.539, 5.442, 2.309], [-6.157, 4.354, 2.309], [-4.618, 5.442, 2.309], [0.0, 4.354, 2.309], [-1.539, 1.088, 2.309], [-1.539, 6.531, 3.848], [-3.079, 3.265, 3.848], [-4.618, 6.531, 3.848], [-3.079, 7.619, 3.848], [-1.539, 2.177, 3.848], [0.0, 3.265, 3.848], [-3.076, 4.354, 5.399], [-1.537, 5.439, 5.379], [-6.155, 4.357, 5.396], [-4.613, 5.442, 5.384], [-0.001, 4.35, 5.392], [-1.542, 1.082, 5.38], [-1.536, 6.535, 6.905], [-1.546, 2.165, 6.919], [1.55, 2.18, 6.919], [-0.005, 3.24, 6.924], [-3.07, 7.618, 6.936], [-3.076, 3.26, 6.946], [-1.534, 5.424, 8.405], [1.526, 5.39, 8.408], [-4.602, 5.446, 8.436], [-0.01, 4.316, 8.463], [-3.076, 4.341, 8.516], [-6.14, 4.341, 8.507], [-1.514, 6.35, 9.999], [-1.554, 1.805, 10.093], [-4.638, 6.34, 10.08], [-0.135, 3.472, 10.664], [-3.038, 3.522, 10.782], [-3.008, 7.926, 10.791], [1.248, 5.114, 12.123], [-1.518, 5.644, 12.152], [-4.299, 5.884, 12.299], [-2.871, 2.216, 13.029], [-3.136, 7.415, 13.27], [-1.272, 3.374, 13.673], [-4.178, 3.557, 13.763], [-0.136, 0.732, 14.068], [-2.646, 5.748, 14.68], [1.317, 2.997, 14.616], [0.221, 5.545, 14.848], [-4.597, 5.299, 15.347], [-0.882, 3.99, 15.759], [-2.587, 8.048, 16.356], [-0.624, 1.982, 16.43], [-2.866, 3.535, 16.382], [-1.321, 5.684, 17.189], [0.915, 4.132, 17.176], [-4.123, 5.863, 17.327], [-2.406, 1.846, 17.707], [-3.049, 7.407, 18.34], [-1.307, 3.35, 18.787], [-0.18, 0.768, 18.939], [-4.162, 3.514, 18.95], [-2.576, 5.647, 19.821], [1.405, 2.923, 19.651], [0.219, 5.54, 19.714], [-4.605, 5.205, 20.226], [-1.137, 4.214, 20.758], [-2.699, 8.055, 21.405], [-0.651, 2.16, 21.313], [-2.994, 3.414, 21.524]]}}], "notes_on_the_results": {"notes": ["in its cell the two crystals have mixed, so the interface isn't abrupt: the barrier there is that of the mixed layer found, and not of the contact's own crystal and face, and the interface energy includes the heat of that reaction, as far as this thin cell and short search let it go", "the search could add or remove atoms at the chemical potentials given, as if from a reservoir, and the interface energy includes what that gained; had the two crystals been their only source, with pure elements left over, the same cells would give 1.50 J/m², or less if those elements reacted in turn"]}, "run_times": ["structure search with the learned potential PET-MAD (125 atoms): 609 s on 16 vCPUs (AMD EPYC).", "r²SCAN relaxation in our DFT code (125 atoms): 102 s on 16 vCPUs (AMD EPYC).", "r²SCAN single point in our DFT code (125 atoms): 288 s on 16 vCPUs (AMD EPYC)."]}